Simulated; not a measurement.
{"formula": "Rh7Bi4S4", "space_group": "C2/m", "property": "surface energy and work function", "of": {"face": "(1 1 0)", "terminations": ["half a plane of Rh, with Rh at 1.13 Å beneath it as cut", "half a plane of Rh, with Rh at 1.14 Å beneath it as cut"]}, "method": {"name": "r²SCAN on a slab", "program": "dft", "known_error": "In our r²SCAN tests, work functions were 0.2 eV too low on average and up to 0.7 (37 faces of 16 crystals), and five elements' mean surface energies within 21% of measurement; compounds' are untested."}, "notes": ["The surface stress is rough: in our test on one face of a metal, it went from 0.8 to 1.9 N/m with the mesh and the thickness.", "The cut leaves half of one plane on each side, and a face that ends in a whole plane can have very different values.", "The slab's two sides differ, so its energy and stress are their means, and any pair of numbers is in the order of the terminations.", "The slab is bare and stoichiometric. A learned potential (PET-OMat) chose its cut and starting positions, from which r²SCAN relaxed it, with its middle held. A reconstruction may have been missed, and no other thickness was tried.", "The values leave out spin–orbit coupling."], "caution": "Some of these results are doubtful; see the notes after them.", "structure": {"cell": {"a": 11.505, "b": 7.973, "c": 7.903, "beta": 127.24}, "sites": [["Rh", "2a", 0, 0, 0], ["Rh", "4f", 0.25, 0.25, 0.5], ["Rh", "4h", 0, 0.1888, 0.5], ["Rh", "4i", 0.4763, 0, 0.1574], ["Bi", "4i", 0.247, 0, 0.7507], ["Bi", "4i", 0.3097, 0, 0.3061], ["S", "8j", 0.0063, 0.2125, 0.2124]], "relaxed_in": "r²SCAN", "starting_structure": "a calculated one from the Materials Cloud three-dimensional crystals database, as copied in the data set Massive Atomic Diversity", "slab": {"atoms": 60, "thickness_A": 12.0, "surface_cell": {"a": 7.0, "b": 13.74, "gamma": 93.6}}}, "values": {"mean_surface_energy_J_per_m2": 0.82, "work_function_eV": [4.77, 4.59], "mean_tensile_surface_stress_averaged_over_directions_N_per_m": 0.8, "outer_atoms_move_out_from_slab_middle_A": [{"Rh": {"least": -1.6, "greatest": -0.87}}, {"Rh": {"least": -1.8, "greatest": -0.64}}]}, "ground_state": {"method": "r²SCAN", "program": "dft", "energy_above_hull_meV_per_atom": 8, "magnetic_order": "none"}, "notes_on_the_results": {"notes": ["Relaxing moves Rh atoms by up to 2.0 Å, so the values are of a face that has rearranged, and may no longer end as it was cut.", "The cut breaks 10.4 Rh–Bi (2.73 to 2.85 Å), 6.3 Rh–S (2.32 to 2.36 Å) and 4.2 Rh–Rh (2.92 to 3.01 Å) bonds per nm², for the two new faces together.", "Another cut of this face gives 0.96 J/m², as the mean of its two sides.", "Another cut of this face, which the learned potential puts about as low or lower, wasn't calculated to the end or failed a check."]}, "run_times": {"this_property": ["The learned potential PET-OMat, first guess at the structure, which DFT may not use (15 atoms): 9 s on 4 vCPUs (AMD EPYC).", "The learned potential PET-OMat, screening and relaxations of candidate slabs, 3 runs (at most 112 atoms): from 1.8 min (1 face) to 5.3 min (12 faces) on 16 vCPUs (AMD EPYC), summing to 9.2 min.", "r²SCAN relaxation in a fixed cell, 6 runs (cell with vacuum): from 74 s (30 atoms, 25 k-points, 8 steps) to 6.7 min (60 atoms, 18 k-points, 13 steps) on 16 vCPUs (AMD EPYC), summing to 19 min.", "r²SCAN single point, 12 runs: from 36 s (15 atoms, 768 k-points) to 3.0 min (60 atoms, 32 k-points, cell with vacuum) on 16 vCPUs (AMD EPYC), summing to 21 min.", "Together these used 13 vCPU-hours.", "These runs were for 6 cuts of its faces together."]}}